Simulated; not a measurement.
{"guest": "W", "face": "Rh(211)", "about": "W in place of Rh, from the face inwards. That bears on whether it gathers at the face of a growing film of Rh, or is buried in it. The face was cut from the crystal with a = 3.81 Å. It has (111) terraces three atoms wide, between (100) steps. In r²SCAN+rVV10 a thinner clean slab has a lower magnetic state, which isn't used.", "method": "Plane-wave PAW DFT in VASP 6.6.1, with its usual datasets at 450 eV. rev-vdW-DF2 made the structures, from the proposals of the learned potential PET-MAD. RPBE, BEEF-vdW and r²SCAN+rVV10 are single points on those, with all lengths scaled to each one's own lattice. The face is an ideal one, in a small cell with no other defect, and energies are electronic unless they say otherwise. The slab is Rh56, 10.0 Å thick with its lowest 16 atoms held, in a cell of 0.71 nm² by 23.6 Å. Its k-mesh is 3×3 for structures and 4×4 shifted for energies, which are extrapolated from a Gaussian smearing of 0.2 eV, and have a dipole correction. The slab's runs have no spin, and each state was tested for a magnet from one start in rev-vdW-DF2. Against rev-vdW-DF2's, lengths are +1.2% in RPBE, +1.2% in BEEF-vdW, -0.3% in r²SCAN+rVV10. The guest is counted from solid W, and the atom that it replaces from solid Rh.", "search": "One Rh atom was replaced in each of 4 of its planes. At each site, PET-MAD relaxed 32 starts up to 1.5 Å off the site, and DFT the lowest one or two that stayed within 2.4 Å of it and left the other atoms on theirs. Any structure in which whole planes of the film had slid was set aside, even if lower, since these values are for the unfaulted film. The guest may be lower between the atoms, on top of the face, or where a neighbour has filled the site, none of which is sought here, and nor is any barrier.", "known_errors": ["Our check against measurements, mostly quoted ones, had only lone atoms in pure metals, with no halogen and only two on a lattice site. It added the interstitials' zero-point energies. For the deepest H's energy against the enthalpy of solution in the bulk, in 14 cases (H), rev-vdW-DF2 was off by a mean 0.11 eV (24% of their mean size), and by 21% in the changes between them, which met our mark. The first figure is 42% in RPBE, 52% in BEEF-vdW and 23% in r²SCAN+rVV10. For the face's state against the deepest, beside the enthalpy of segregation, in 15 cases (C, S, Si and H), rev-vdW-DF2 was off by a mean 0.29 eV (23% of their mean size), and by 56% in the changes between them, which missed our mark. The first figure is 25% in RPBE, 25% in BEEF-vdW and 30% in r²SCAN+rVV10. Those on a lattice site were off by 0.70 eV (50%) and 0.75 eV (79%), against measurements that we had marked beforehand as weak.", "In random samples, the differences between a case's states and tops moved by a mean 0.01 eV (1% of their mean size) and at most 0.10 eV, in 174 cases, with two more k-points each way in rev-vdW-DF2. Lone atoms' formation energies then moved by a mean 0.01 eV (1% of their mean size) and at most 0.14 eV, in 171 cases. The Bader charges' grid wasn't tested.", "Our DFT code, a second code with its own datasets, differed on the energies between states and tops by a mean 0.02 eV (1% of their mean size) and at most 0.14 eV, in 122 cases, and in r²SCAN+rVV10 by a mean 0.02 eV (1% of their mean size) and at most 0.15 eV, in 122 cases. It didn't repeat the formation energies.", "On lattice sites, a larger slab moved those differences in rev-vdW-DF2 by a mean 0.11 eV (13% of their mean size) and at most 0.53 eV, in 18 cases, and the formation energies by a mean 0.09 eV (5% of their mean size) and at most 0.59 eV, in 20 cases.", "Between the atoms, a larger slab moved those differences in rev-vdW-DF2 by a mean 0.08 eV (4% of their mean size) and at most 0.37 eV, in 9 cases, and the formation energies by a mean 0.05 eV (4% of their mean size) and at most 0.20 eV, in 9 cases.", "With three times the starts, on the same potential, 1 of 119 states and 1 of 15 tops were new or over 0.05 eV lower."], "sites": [{"site_under_the_outermost_atoms_Å": 0.0, "the_guest_lies": "in the site", "formation_energy_eV": {"rev-vdW-DF2": -0.07, "RPBE": 0.06, "BEEF-vdW": 0.14, "r²SCAN+rVV10": 0.0, "range": "0.21 eV, of values near zero", "signs": "differ"}, "energy_over_that_at_4.5_Å_eV": {"rev-vdW-DF2": 0.85, "RPBE": 0.94, "BEEF-vdW": 1.0, "r²SCAN+rVV10": 0.86, "range": "0.15 eV, 16% of their mean size", "signs": "agree"}, "in_rev-vdW-DF2": {"move_off_the_site_Å": 0.09, "height_over_the_clean_face's_outermost_atoms_Å": -0.08, "nearest_neighbours_Å": {"Rh": [2.49, 2.53, 2.53, 2.62, 2.62, 2.63, 2.64]}, "bader_charge_e": 0.86, "largest_move_of_a_film_atom_Å": 0.13, "it_and_its_neighbours_Å": "W 0.00 0.00 -0.08; Rh 1.70 -1.38 -1.27; Rh -0.83 -1.05 -2.22; Rh 0.87 1.02 -2.22; Rh -2.52 0.36 -0.70; Rh -0.86 2.40 -0.70; Rh -1.68 -2.03 0.04; Rh 1.65 2.05 0.04"}}, {"site_under_the_outermost_atoms_Å": 0.7, "the_guest_lies": "in the site", "formation_energy_eV": {"rev-vdW-DF2": -0.76, "RPBE": -0.68, "BEEF-vdW": -0.6, "r²SCAN+rVV10": -0.74, "range": "0.16 eV, 23% of their mean size", "signs": "agree"}, "energy_over_that_at_4.5_Å_eV": {"rev-vdW-DF2": 0.16, "RPBE": 0.21, "BEEF-vdW": 0.26, "r²SCAN+rVV10": 0.13, "range": "0.13 eV, 68% of their mean size", "signs": "agree"}, "in_rev-vdW-DF2": {"move_off_the_site_Å": 0.08, "height_over_the_clean_face's_outermost_atoms_Å": -0.78, "nearest_neighbours_Å": {"Rh": [2.57, 2.57, 2.58, 2.58, 2.59, 2.67, 2.67, 2.68, 2.68]}, "bader_charge_e": 0.99, "largest_move_of_a_film_atom_Å": 0.05, "it_and_its_neighbours_Å": "W 0.00 0.00 -0.78; Rh -0.90 -0.99 -2.97; Rh 0.79 1.08 -2.97; Rh 0.74 -2.34 0.04; Rh 2.44 -0.26 0.04; Rh 1.67 -1.36 -2.23; Rh -2.58 0.39 -1.36; Rh -0.90 2.45 -1.36; Rh 1.64 2.12 -0.69; Rh -1.75 -2.03 -0.69"}}, {"site_under_the_outermost_atoms_Å": 2.2, "the_guest_lies": "in the site", "formation_energy_eV": {"rev-vdW-DF2": -1.3, "RPBE": -1.26, "BEEF-vdW": -1.21, "r²SCAN+rVV10": -1.27, "range": "0.09 eV, 7% of their mean size", "signs": "agree"}, "energy_over_that_at_4.5_Å_eV": {"rev-vdW-DF2": -0.38, "RPBE": -0.38, "BEEF-vdW": -0.36, "r²SCAN+rVV10": -0.41, "range": "0.05 eV, 13% of their mean size", "signs": "agree"}, "in_rev-vdW-DF2": {"move_off_the_site_Å": 0.09, "height_over_the_clean_face's_outermost_atoms_Å": -2.15, "nearest_neighbours_Å": {"Rh": [2.56, 2.56, 2.64, 2.66, 2.67, 2.69, 2.69, 2.7, 2.71, 2.71, 2.74, 2.74]}, "bader_charge_e": 1.11, "largest_move_of_a_film_atom_Å": 0.04, "it_and_its_neighbours_Å": "W 0.00 0.00 -2.15; Rh -0.87 -1.02 0.03; Rh 0.83 1.06 0.03; Rh -1.70 1.39 -0.68; Rh -1.66 -2.09 -2.23; Rh 1.71 2.04 -2.23; Rh -2.53 0.34 -2.99; Rh -0.84 2.41 -2.99; Rh 1.69 -1.38 -3.73; Rh 0.88 -2.45 -1.41; Rh 2.58 -0.37 -1.41; Rh -0.84 -1.04 -4.54; Rh 0.86 1.03 -4.54"}}, {"site_under_the_outermost_atoms_Å": 4.5, "the_guest_lies": "in the site", "formation_energy_eV": {"rev-vdW-DF2": -0.92, "RPBE": -0.88, "BEEF-vdW": -0.86, "r²SCAN+rVV10": -0.87, "range": "0.06 eV, 7% of their mean size", "signs": "agree"}, "in_rev-vdW-DF2": {"move_off_the_site_Å": 0.01, "height_over_the_clean_face's_outermost_atoms_Å": -4.54, "nearest_neighbours_Å": {"Rh": [2.67, 2.67, 2.67, 2.67, 2.67, 2.67, 2.68, 2.68, 2.68, 2.68, 2.68, 2.68]}, "bader_charge_e": 1.05, "largest_move_of_a_film_atom_Å": 0.05, "it_and_its_neighbours_Å": "W 0.00 0.00 -4.54; Rh -0.83 -1.05 -6.85; Rh 0.86 1.02 -6.85; Rh -0.82 -1.04 -2.23; Rh 0.86 1.01 -2.23; Rh -0.84 2.42 -5.30; Rh -2.53 0.34 -5.30; Rh 1.70 -1.39 -6.06; Rh -1.70 1.38 -3.00; Rh -1.69 -2.08 -4.54; Rh 1.70 2.07 -4.54; Rh 0.85 -2.42 -3.75; Rh 2.54 -0.35 -3.75"}}], "run_times": ["rev-vdW-DF2 single points on a crystal at several volumes in VASP, 2 runs (1 atoms): 361 to 403 s each on 16 vCPUs (AMD EPYC).", "RPBE single points on a crystal at several volumes in VASP, 2 runs (1 atoms): 21 to 28 s each on 16 vCPUs (AMD EPYC, Intel Xeon).", "BEEF-vdW single points on a crystal at several volumes in VASP, 2 runs (1 atoms): 228 to 242 s each on 16 vCPUs (Intel Xeon).", "r²SCAN+rVV10 single points on a crystal at several volumes in VASP, 2 runs (1 atoms): 82 to 94 s each on 16 vCPUs (AMD EPYC).", "a search with the learned potential PET-MAD, 5 runs (56 atoms): 50 to 77 s each on 16 vCPUs (AMD EPYC, Intel Xeon).", "rev-vdW-DF2 relaxation of a slab in VASP, with the learned potential PET-MAD choosing the steps, 6 runs (56 atoms): 1,199 to 1,838 s each on 16 vCPUs (AMD EPYC).", "rev-vdW-DF2 single point on a slab in VASP, with Bader's charges by critic2, 5 runs (56 atoms): 820 to 1,248 s each on 16 vCPUs (AMD EPYC, Intel Xeon).", "RPBE, BEEF-vdW and r²SCAN+rVV10 single points on a slab in VASP, 5 runs (56 atoms): 3,254 to 7,774 s each on 16 vCPUs (AMD EPYC, Intel Xeon).", "rev-vdW-DF2 test for spin in VASP, 5 runs (56 atoms): 4,172 to 12,217 s each on 16 vCPUs (AMD EPYC, Intel Xeon)."]}